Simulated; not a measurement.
{"formula": "Ca3PuHf2N6", "space_group": "C2/m", "property": "orbital make-up of the electronic states", "method": {"name": "r²SCAN, with Löwdin's projections of the states", "program": "our DFT code", "known_error": "In our tests on 61 crystals, our DFT code and VASP agreed within 0.05 eV on a centre and 1 point on a share nine times in ten, but another choice of orbitals often changes a share by 10 to 60% of itself, and typically moves a centre by 0.1 eV, or by 0.3 for an early metal's d and 0.7 for a metal's p."}, "notes": ["Our DFT code projects the states on free atoms' orbitals, made orthogonal by Löwdin's method, and our own script averages over energy, so counts and shares are approximate.", "A shell's centre is the mean energy of the middle 80% of its filled states, over all its element's atoms, and its marks are the means around their 10% and 90% points. Its count includes its share of the bonds, so a formally empty shell has one too.", "What a shell has below the lowest energy that is counted, as in the 2s bands of N, O and F, is left out, so its count can be short.", "Energies are from the valence-band top, and states are counted down to −12 eV. A shell may have gaps between its marks, so its centre is a mean and needn't be a level. Weight in a distant band can pull a mark far out, and the centre too.", "In reality the 5f states of Pu are much changed by spin–orbit coupling and by correlation, which are left out, so their figures are only a rough guide.", "The shares of the highest filled and the lowest empty state are means over any states that are degenerate with them. Those within 0.3 eV can differ, since a flatter band nearby can outweigh that state.", "The rest of the states lies in shells that aren't named, such as most elements' outer s, or in no orbital, as between the atoms. Most metals' empty p shells aren't projected on, so their neighbours' counts and shares take in part of that weight.", "The empty d shell of Ca is projected on for the shares, and not for the counts.", "The d shells of Ca and Pu are wide enough to take in part of the neighbours' states, so their weight in the filled states can be too high.", "These states are calculated without spin–orbit coupling, which would split Hf 5d, and could mix or swap the make-up of the band edges.", "The remaining notes are on the crystal's structure and ground state.", "A partly filled 5f shell has several states in r²SCAN, and a calculation can end in one that is up to 0.1 eV per atom above the lowest, with another gap and another ranking of the magnetic orders.", "r²SCAN puts the filled 5f levels of plutonium too high and the empty ones too low, so the real gap may be much wider than r²SCAN's.", "The ground state's two gaps alone don't show whether spin–orbit coupling has inverted the bands.", "With spin–orbit coupling a gap in r²SCAN is usually too narrow, unless the bands are inverted, so it needn't be nearer the real one than the gap without.", "r²SCAN can choose the wrong magnetic order, or give one to a crystal that really has none."], "caution": "The crystal's structure or ground state is in some doubt; see the notes after the results.", "values": {"filled_shells": {"Pu 6d": {"electrons_per_atom": 1.7, "centre_eV": -3.41, "lower_mark_eV": -4.8, "upper_mark_eV": -2.1}, "Pu 5f": {"electrons_per_atom": 5.0, "centre_eV": -1.19, "lower_mark_eV": -3.0, "upper_mark_eV": -0.3}, "Hf 5d": {"electrons_per_atom": 2.0, "centre_eV": -3.4, "lower_mark_eV": -4.7, "upper_mark_eV": -2.0}, "N 2p": {"electrons_per_atom": 4.3, "centre_eV": -2.82, "lower_mark_eV": -4.3, "upper_mark_eV": -1.5}}, "shares_within_0.3_eV_of_the_valence_band_top_percent": {"Pu 5f": 71, "N 2p": 20, "Ca 3d": 3, "Hf 5d": 3, "Pu 6d": 1, "the rest": 2}, "shares_within_0.3_eV_of_the_conduction_band_bottom_percent": {"Pu 5f": 38, "Ca 3d": 26, "Hf 5d": 20, "Pu 6d": 7, "N 2p": 7, "the rest": 2}, "shares_of_the_highest_filled_state_percent": {"Pu 5f": 51, "N 2p": 42, "Hf 5d": 2, "Ca 3d": 1, "the rest": 4}, "shares_of_the_lowest_empty_state_percent": {"Ca 3d": 44, "Hf 5d": 36, "Pu 6d": 12, "N 2p": 6, "the rest": 2}, "other_spins_edge_below_the_valence_band_top_eV": 0.95, "other_spins_edge_above_the_conduction_band_bottom_eV": 0.12, "top_and_bottom_have_opposite_spins": false}, "structure": {"cell": {"a": 14.832, "b": 3.345, "c": 6.832, "beta": 104.49}, "sites": [["Ca", "2a", 0, 0, 0], ["Ca", "4i", 0.3304, 0, 0.6684], ["Pu", "2c", 0, 0, 0.5], ["Hf", "4i", 0.3306, 0, 0.1613], ["N", "4i", 0.1636, 0, 0.614], ["N", "4i", 0.176, 0, 0.066], ["N", "4i", 0.4872, 0, 0.2581]], "relaxed_in": "r²SCAN", "starting_structure": "a calculated one from the Alexandria database"}, "ground_state": {"method": "r²SCAN", "program": "our DFT code", "energy_above_hull_meV_per_atom": 13, "magnetic_order": "ferromagnetic", "kind_of_order_is_decided_in_this_method": false}, "notes_on_the_results": {"notes": ["The remaining notes are on the crystal's structure and ground state.", "The ground state's moments on plutonium are the spins alone, without the orbital moments that spin–orbit coupling brings. The real moments on plutonium, and their order, may be quite different, or they may vanish.", "The magnetic order is undecided, since the lowest states are too close to rank with confidence.", "The gap depends on the order: in r²SCAN and on the same k-points, another state, with opposed spins and no net moment, has a gap that is 0.16 eV wider."]}, "run_times": {"this_property": ["Our DFT code, r²SCAN single point with density of states, 2 runs (12 atoms, 405 k-points, 2,601-point k-mesh for the density of states, spin-polarised): 3.5 to 3.6 min each on 16 vCPUs (Intel Xeon).", "Of these, the runs added for the analysis of the shells (methods run: r²SCAN) used 56 vCPU-minutes.", "Of these, the runs added for the analysis of the band edges (methods run: r²SCAN) used 58 vCPU-minutes.", "A calculation may also rest on runs that weren't added for it."]}}